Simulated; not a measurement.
{"formula": "NiCo(PO4)2", "space_group": "P2_1/m", "property": "band gap", "method": {"name": "HSE06, without phonons or spin–orbit coupling", "program": "dft", "known_error": "In our tests on 44 magnetic insulators of 3d metals, HSE06 missed the measured gap, mostly an edge of absorption, by 0.7 eV on average, and was usually too wide."}, "notes": ["Whether the gap is direct is judged in the zone of the magnetic cell, which is twice as large as the crystal's primitive cell and folds its bands.", "HSE06 can hold up moments and open a false gap in a compound that is really a metal, as many with one d electron or a mixed valence are.", "The remaining notes are on the crystal's structure and ground state.", "r²SCAN+U can choose the wrong magnetic order, or give one to a crystal that really has none."], "caution": "The crystal's structure or ground state is in some doubt; see the notes after the results.", "structure": {"cell": {"a": 4.686, "b": 5.701, "c": 9.683, "beta": 91.11}, "sites": [["Ni", "2e", 0.0668, 0.25, 0.2204], ["Co", "2e", 0.4326, 0.25, 0.7243], ["P", "2e", 0.6062, 0.25, 0.4041], ["P", "2e", 0.8932, 0.25, 0.911], ["O", "2e", 0.2115, 0.25, 0.8915], ["O", "2e", 0.2821, 0.25, 0.3836], ["O", "2e", 0.6666, 0.25, 0.558], ["O", "2e", 0.8249, 0.25, 0.0648], ["O", "4f", 0.2466, 0.5395, 0.6699], ["O", "4f", 0.2628, 0.542, 0.1642]], "relaxed_in": "r²SCAN+U (U = 2.4 eV on Ni and 2.3 eV on Co)", "starting_structure": "a calculated one from the Alexandria database"}, "values": {"band_gap_eV": 1.63, "gap_type": "direct", "least_direct_gap_eV": 1.63, "sizes_of_the_largest_moments_within_atomic_spheres_μB": {"Co": 3.11, "Ni": 1.07}}, "ground_state": {"method": "r²SCAN+U", "program": "dft", "energy_above_hull_meV_per_atom": 103, "band_gap_eV": 0.41, "magnetic_order": "antiferromagnetic", "kind_of_order_is_decided_in_this_method": false}, "notes_on_the_results": {"notes": ["The remaining notes are on the crystal's structure and ground state.", "Against the structure on which the magnetic orders were first compared, the lowest one's relaxation strains the crystal by up to 1.8% and shifts atoms by up to 0.10 Å."]}, "run_times": {"this_property": ["HSE06 single point with band energies (48 atoms, 18 k-points, bands at 10 k-points, spin-polarised): 1.9 min on 32 vCPUs (AMD EPYC)."]}}